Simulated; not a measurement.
{"formula": "Sr3Cu2Ge4", "space_group": "C2/m", "property": "relaxed structure and formation energy", "method": {"name": "r²SCAN", "program": "dft", "known_error": "On alloys and other crystals with few anions or none in our tests, it missed measured formation enthalpies by 0.05 eV per atom and volumes by 1.5% on average. Its competing phases and elements may have used any of our builds. Put on one zero, their energies agreed within 0.13 meV per atom in nine of ten, but about one magnetic run in fifty ended in another state."}, "notes": ["A learned potential took the relaxation's first steps, and DFT finished it. No distortion of lower symmetry was looked for, except any that an order of spins or orbitals brings, so the crystal may be unstable against one.", "The hull is built from a list of measured and predicted phases of these elements, in the same method. Most of those were relaxed by a learned potential and then loosely by DFT, which in a few left the potential's cell as it was.", "In our tests the cohesive energies of 22 transition metals missed by 0.4 eV per atom on average, and a compound carries its elements' errors in proportion.", "The states at the Fermi level are averaged over about 0.1 eV.", "A label such as Sr1 counts that element's sites, in the structure's order.", "The formation energy is relative to fcc Sr (ferromagnetic in r²SCAN, unlike the real metal; the moments lower that metal by about 8 meV per Sr atom), fcc Cu and diamond Ge.", "Our list of phases has no other structure of this formula, so none was compared."], "values": {"formation_energy_eV_per_atom": -0.571, "energy_above_hull_meV_per_atom": 1, "cohesive_energy_eV_per_atom": 3.76, "band_gap_eV": 0.0, "states_at_fermi_level_per_eV_per_atom": 0.4, "unenhanced_sommerfeld_coefficient_mJ_per_K2_per_mol_of_atoms": 0.95, "density_g_per_cm3": 5.29, "volume_Å3_per_atom": 23.75, "magnetic_order": "none", "dimensions_of_bonding": 3, "is_polar": false, "nearest_neighbours_Å": {"Cu–Ge": 2.38, "Sr–Cu": 3.32, "Sr–Ge": 3.32}, "neighbours": {"Sr1": "8 Ge (4 at 3.32, 2 at 3.35 and 2 at 3.45 Å) and 4 Cu at 3.37 Å", "Sr2": "4 Cu (2 at 3.32 and 2 at 3.40 Å) and 8 Ge at 3.33 to 3.49 Å", "Cu": "3 Ge at 2.38 Å and 6 Sr (2 at 3.32, 2 at 3.37 and 2 at 3.40 Å)", "Ge1": "2 Cu at 2.38 Å, 1 Ge at 2.50 Å and 6 Sr (4 at 3.34, 1 at 3.35 and 1 at 3.38 Å)", "Ge2": "1 Cu at 2.38 Å, 2 Ge at 2.54 Å and 6 Sr at 3.32 to 3.49 Å"}, "lowest_mixture_of_other_formulas": [{"formula": "Sr2CuGe3", "space_group": "Fmmm", "share_of_atoms": 0.667, "formation_energy_eV_per_atom": -0.617, "structure_is_from": "Alexandria"}, {"formula": "SrGe", "space_group": "Cmcm", "share_of_atoms": 0.222, "formation_energy_eV_per_atom": -0.721, "structure_is_from": "the Materials Project"}, {"formula": "Cu", "share_of_atoms": 0.111}], "energy_above_that_mixture_meV_per_atom": 1}, "structure": {"cell": {"a": 11.858, "b": 4.175, "c": 8.683, "beta": 95.96}, "sites": [["Sr", "2a", 0, 0, 0], ["Sr", "4i", 0.3358, 0, 0.3361], ["Cu", "4i", 0.3912, 0, 0.7183], ["Ge", "4i", 0.0567, 0, 0.3861], ["Ge", "4i", 0.2822, 0, 0.9335]], "relaxed_in": "r²SCAN", "before_relaxation": {"source": "a calculated one from the Alexandria database", "space_group": "C2/m", "cell": {"a": 11.881, "b": 4.259, "c": 8.715, "beta": 95.99}, "sites": [["Sr", "2a", 0, 0, 0], ["Sr", "4i", 0.3361, 0, 0.3358], ["Cu", "4i", 0.3919, 0, 0.7166], ["Ge", "4i", 0.0571, 0, 0.3845], ["Ge", "4i", 0.2817, 0, 0.9333]]}}, "notes_on_the_results": {"notes": ["The relaxed crystal is itself among the listed phases, one from Alexandria.", "No moments survive from a start with parallel spins."]}, "run_times": {"relaxation_and_ground_state": ["The learned potential PET-MAD, first guess at the structure, which DFT may not use (9 atoms): 8 s on 4 vCPUs (Intel Xeon).", "r²SCAN single point, 2 runs (9 atoms): 14 s (162 k-points, light settings) and 15 s (48 k-points, spin-polarised) on 4 vCPUs (AMD EPYC).", "r²SCAN single point, 2 runs (9 atoms): 10 s (432 k-points) and 10 s (162 k-points, spin-polarised, light settings) on 16 vCPUs (AMD EPYC).", "r²SCAN relaxation (9 atoms, 200 k-points, 6 steps): 12 s on 16 vCPUs (AMD EPYC).", "r²SCAN single point with band energies (9 atoms, 240 k-points, bands at 282 k-points): 20 s on 16 vCPUs (AMD EPYC).", "Together these used 16 vCPU-minutes."]}}